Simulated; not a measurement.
{"formula": "InGa2F9", "space_group": "P321", "property": "orbital make-up of the electronic states", "method": {"name": "r²SCAN, with Löwdin's projections of the states", "program": "our DFT code", "known_error": "In our tests on 61 crystals, our DFT code and VASP agreed within 0.05 eV on a centre and 1 point on a share nine times in ten, but another choice of orbitals often changes a share by 10 to 60% of itself, and typically moves a centre by 0.1 eV, or by 0.3 for an early metal's d and 0.7 for a metal's p."}, "notes": ["Our DFT code projects the states on free atoms' orbitals, made orthogonal by Löwdin's method, and our own script averages over energy, so counts and shares are approximate.", "A shell's centre is the mean energy of the middle 80% of its filled states, over all its element's atoms, and its marks are the means around their 10% and 90% points. Its count includes its share of the bonds, so a formally empty shell has one too.", "What a shell has below the lowest energy that is counted, as in the 2s bands of N, O and F, is left out, so its count can be short.", "Energies are from the valence-band top, and states are counted down to −12 eV, or −17 for In 5s and Ga 4s. A shell may have gaps between its marks, so its centre is a mean and needn't be a level. Weight in a distant band can pull a mark far out, and the centre too.", "The shares of the highest filled and the lowest empty state are means over any states that are degenerate with them. Those within 0.3 eV can differ, since a flatter band nearby can outweigh that state.", "The rest of the states lies in shells that aren't named, such as most elements' outer s, or in no orbital, as between the atoms.", "These states are calculated without spin–orbit coupling, which would split In 5p.", "The remaining notes are on the crystal's structure and ground state.", "The gap of a halide in r²SCAN is typically 25 to 35% too narrow, by our tests."], "structure": {"cell": {"a": 5.001, "c": 7.007}, "sites": [["In", "1a", 0, 0, 0], ["Ga", "2d", "1/3", "2/3", 0.3469], ["F", "3f", 0.6174, 0, 0.5], ["F", "6g", 0.0504, 0.3457, 0.1871]], "relaxed_in": "r²SCAN", "starting_structure": "a calculated one, made by putting other elements into a structure from the Materials Project or the Crystallography Open Database and relaxing it with the learned potential PET-OMat"}, "values": {"filled_shells": {"In 5s": {"electrons_per_atom": 0.4, "centre_eV": -4.29, "lower_mark_eV": -5.5, "upper_mark_eV": -2.2}, "In 5p": {"electrons_per_atom": 0.5, "centre_eV": -2.49, "lower_mark_eV": -4.1, "upper_mark_eV": -1.3}, "Ga 4s": {"electrons_per_atom": 0.4, "centre_eV": -5.11, "lower_mark_eV": -6.0, "upper_mark_eV": -3.6}, "Ga 4p": {"electrons_per_atom": 0.6, "centre_eV": -2.9, "lower_mark_eV": -4.3, "upper_mark_eV": -1.6}, "F 2p": {"electrons_per_atom": 5.6, "centre_eV": -1.37, "lower_mark_eV": -4.0, "upper_mark_eV": -0.3}}, "shares_within_0.3_eV_of_the_valence_band_top_percent": {"F 2p": 99, "the rest": 1}, "shares_within_0.3_eV_of_the_conduction_band_bottom_percent": {"In 5s": 41, "Ga 4s": 30, "F 2p": 9, "Ga 4p": 3, "In 5p": 1, "the rest": 16}, "shares_of_the_highest_filled_state_percent": {"F 2p": 100}, "shares_of_the_lowest_empty_state_percent": {"In 5s": 42, "Ga 4s": 34, "F 2p": 8, "the rest": 16}}, "ground_state": {"method": "r²SCAN", "program": "our DFT code", "energy_above_hull_meV_per_atom": 25, "magnetic_order": "none"}, "run_times": {"this_property": ["Our DFT code, r²SCAN single point with density of states (12 atoms, 144 k-points, 1,352-point k-mesh for the density of states): 14 s on 16 vCPUs (AMD EPYC)."]}}